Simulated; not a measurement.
{"formula": "Sc2SbSe", "space_group": "R-3m", "property": "optical response and colour of a metal", "method": {"name": "r²SCAN", "program": "dft", "known_error": "In our tests on 21 metals, its reflectance near 633 nm missed the measured one by 4 percentage points in the median, but by 19 to 28 in copper, TiN and AuAl₂, and in an earlier test by 38 in VN."}, "notes": ["The spectrum is that of independent particles, without local fields or spin–orbit coupling. The free electrons' damping isn't calculated, but taken as 0.1 eV. The transitions between bands are smeared by 0.1 eV, and their lifetimes, which would smooth peaks and dips, are left out.", "A reflectance is a flat surface's at normal incidence, and the colour is that of its mirror reflection in daylight. They and ε are means over polarisations. The film is free-standing and has that mean ε, and the sunlight is AM1.5G. The sphere is far smaller than the wavelength, and a value for a range is a mean over photon energy. The dip is the lowest clear local minimum from 390 to 750 nm, and its place is only rough.", "The lowest plasmon is taken as the first energy at which ε₁ rises through zero with an ε₂ under 2, or under 5 if that zero is sharp. The strongest peak of energy loss can lie far higher. Over 8 eV ε₁ often grazes zero, so the plasmon can be many eV wide, and another zero could have counted. Its energy hasn't been tested against measurement."], "caution": "The crystal's structure or ground state is in some doubt; see the notes after the results.", "values": {"unscreened_plasma_energy_of_free_electrons_eV": 4.12, "least_unscreened_plasma_energy_over_polarisations_eV": 3.97, "polarisation_of_plasmon_and_onset": "none, as they are those of the mean ε", "lowest_plasmon_eV": 17.11, "interband_onset_eV": null, "reflectance_percent": {"450 nm": 37, "550 nm": 33, "633 nm": 33, "650 nm": 34}, "permittivity_at_633_nm": {"ε1": 4.5, "ε2": 8.6}, "dip_in_reflectance": {"wavelength_nm": 600, "reflectance_percent": 32}, "interband_ε2": {"0.5 eV": 13, "0.75 eV": 7.8, "1 eV": 7.1, "1.25 eV": 7.3, "1.5 eV": 8.4, "2 eV": 8.2, "3 eV": 10, "5 eV": 7.5}, "colour_CIELAB": {"L*": 65, "a*": 0, "b*": -4, "C*": 4}, "sunlight_absorbed_by_an_opaque_piece_percent": 58, "daylight_through_a_10_nm_film_percent": 43, "width_of_hyperbolic_range_eV": 0.0, "absorption_of_a_small_sphere_in_water_um2_per_um3": {"400 to 700 nm": 15, "700 to 1350 nm": 12}, "mean_interband_ε2_from_800_to_2500_nm": 8.1}, "structure": {"cell": {"a": 4.001, "c": 19.772}, "sites": [["Sc", "6c", 0, 0, 0.2456], ["Sb", "3a", 0, 0, 0], ["Se", "3b", 0, 0, 0.5]], "relaxed_in": "r²SCAN", "starting_structure": "a calculated one from the Alexandria database"}, "ground_state": {"method": "r²SCAN", "program": "dft", "energy_above_hull_meV_per_atom": 38, "magnetic_order": "none"}, "notes_on_the_results": {"notes": ["The free electrons' plasma energy is 4.12 eV (4.2 across c and 4.0 along c). The mean ε₁ first rises through zero at 1.19 eV, but with an ε₂ of 8.2 that is too damped to count as a plasmon. The lowest zero that is sharp, or has little loss, is the plasmon at 17.11 eV. By axis, the lowest plasmons are: none under 8 eV (a zero at 1.22 eV is too damped) across c and 7.13 eV (a zero at 1.11 eV is too damped) along c.", "Up to 8 eV, the mean ε₂ of the transitions between bands has local peaks of 10 at 2.9 eV and 6.7 at 7.6 eV. It is already over 1 at 0.3 eV, the lowest energy that is looked at, so no onset is given. A clear window, in which it stays under 1 just above the plasmon, is looked for only where the plasmon lies under 5 eV.", "At 633 nm, depending on the polarisation, it reflects 31% across c and 37% along c, a contrast of 6 points.", "Between 0.5 and 5 eV, a small sphere of it in water absorbs with its most prominent peak at 1.12 eV, where its cross-section for each volume is 14 μm² per μm³ and ε is −2.4 + 7.6i for the polarisation that absorbs most. By 5 eV that cross-section has risen further, to 52. The sphere's plasmon needs ε₁ near −3.5 and a small ε₂.", "From 6.40 eV to 7.13 eV, ε₁ is negative for one polarisation and positive for another, and that is the widest of several such stretches. But to count as hyperbolic it has to be larger in size than ε₂ in both, and no such range is 0.05 eV wide. Within that stretch it comes nearest at 6.76 eV, where ε is 0.30 + 5.7i across c and −1.4 + 5.7i along c.", "The remaining notes are on the crystal's structure and ground state.", "The crystal lies 38 meV per atom above another structure of this formula, one built by analogy with a form of Sc₂SbS, in space group Pnma."]}, "run_times": {"this_property": ["r²SCAN single point with independent-particle optics (4 atoms, 864 k-points, 64 bands, k·p interpolation between the k-points): 41 s on 4 vCPUs (AMD EPYC)."]}}